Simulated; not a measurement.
{"property": "hyperfine couplings of a paramagnetic defect, as ESR and ENDOR would see them", "host": "polar orthorhombic HfO₂", "formula": "HfO2", "defect": "F on a site of O next to Sc on a site of Hf", "symbol": "F_O–Sc_Hf", "charge": -1, "spin_S": "1/2", "lies_on": "site 1 of O's 2 kinds (3 Hf at a mean 2.10 Å in the crystal)", "method": "Every coupling is calculated by DFT, and not measured, in the plane-wave PAW program VASP 6.6.1 (a patched build), with the tensors as in Szász, Hornos, Marsman and Gali (Phys. Rev. B 88, 075202). Each is under its method's name: the screened hybrid HSE06; DD-PBE0, an unscreened hybrid with a share of 1/ε∞ = 0.212 of exact exchange (with ε∞ from r²SCAN in our DFT code); the meta-GGA r²SCAN; or the GGA PBEsol. With less exact exchange a trapped carrier tends to spread further. The cell has 144 sites, on r²SCAN's lattice from our DFT code, with the Γ point alone, a cutoff of 400 eV and the PAW files F, Hf_sv, O and Sc_sv. The starting structure and the spin came from an earlier search over sites, shapes and spins, in r²SCAN and HSE06 in our DFT code. HSE06 relaxed it at that spin, aiming at forces under 0.05 eV/Å. Each method was then made self-consistent at that one structure and spin, from HSE06's orbitals. The contact term includes VASP's perturbative term for the core's polarisation at F, O and Sc, which VASP finds with a GGA's potential in every method. It leaves out the frozen core's polarisation at Hf. No quadrupole coupling is given for Hf, as the field gradient there depends too much on the PAW file or on spin–orbit coupling. The calculation is scalar-relativistic, with no spin–orbit coupling, and so has no g shift and no orbital term. It has no vibrations either. Nuclear spins, moments and abundances are from EasySpin's table, after Stone (IAEA INDC(NDS)-0658 and 0650).", "lab_check": "Couplings of a host's own d metal, or of a guest like it, with spin in its d shell are hardly checked, and may be as poor as those of other transition metals. For transition-metal guests' own nuclei, the method missed its check against 28 measured couplings: HSE06's median error in a coupling's size was 39%, with 8 within 30%. DD-PBE0's was 39%, r²SCAN's 51% and PBEsol's 48%. Even the 16 d³ and d⁵ ions of V to Fe, which have little orbital moment, were all too small in size in HSE06, by 30 to 57%. The 5 d⁷ and d⁸ ions of Co, Ni and Cu, whose orbital term is left out, were all too large, by 15 to 216%. For nuclei other than transition-metal guests' own, the method passed its check against 73 measured couplings of 45 centres: HSE06's median error in a coupling's size was 7%, with 65 within 30%. DD-PBE0's was 7%, r²SCAN's 10% and PBEsol's 19%. HSE06's median error in 16 measured quadrupole couplings' sizes was 8%, and 58 of 71 centres had the point group of their source's model. Signs weren't checked, and many of the measured values were read from abstracts or from others' tables. Another 8 measured centres have no finished calculation.", "known_error": "In tests in HSE06 on a few centres, the largest coupling of the atom with the most spin changed by up to 7% in a cell twice as large (5 centres, in SiC, AlN, Si₃N₄ and HfO₂), by up to 3% with a higher cutoff and finer grids (9 centres), and by under 1% when relaxed further (10). In the first two of those tests, weaker couplings changed by up to 11% and 6%. All of those were at the Γ point. For five more centres in smaller cells of InGaZnO₄, In₂O₃ and ZnO, three of them at a mean-value point, the higher cutoff and finer grids changed none by over 4%. In narrower gaps the spin reaches further, and the errors are larger: for Se⁺ in Si, in PBEsol, 512 sites on a mesh changed the nearest Si's coupling by about 20%, and a weaker one by over a factor of two. Each PAW file was tested on a few small radicals or free ions, against all-electron X2C in PySCF in the same functional, with the coupling's operator by our own code. Each isotope below has VASP's error in a for the worst test with s-like spin, and for the worst with pure p or d spin, whose a comes from polarisation alone, where there was such a test. Those errors are percentages of the all-electron HSE06 value, and a positive one lies on the side away from zero. With p or d spin, much of r²SCAN's and PBEsol's difference from HSE06 in a is this error in the core's treatment, so b and the atoms' spins compare the functionals more fairly. The field gradients weren't tested in that way. Quadrupole couplings of B, Zn, Ga, Ge and In may be somewhat off. Searching 61 defects again, with three times the random moves, found a lower state at 7 of their 183 stable charges (4%).", "definitions": "Couplings are for H = S·A·I, with the state's whole spin S, and include the sign of the isotope's magnetic moment. The isotropic part a is the contact term. The axial part b is half of the dipolar principal value of largest size, so an axial tensor has a + 2b along its axis and a − b across it. At g = 2, 28.0 MHz splits a line by 1 mT. Vzz is the electric field gradient's principal value of largest size, and η is |Vxx − Vyy|/|Vzz|. In the methods other than HSE06, b and Vzz are from the principal values whose axes lie nearest to HSE06's. An atom's spin is the net spin, in electrons, of all the space that is nearer to it than to any other atom, so a vacancy's is shared among its neighbours. The parts by angular momentum are those within its PAW sphere, which misses much of a diffuse orbital and can take in some of a neighbour's. Places are in Å from the defect's middle. They and the axes are in the Cartesian frame of the primitive cell below. A small v is a vacancy.", "notes": ["In the search this charge was never the lowest, at any Fermi level in the gap, so it would be seen only out of equilibrium, as after light or irradiation.", "Spin lies in the d shell of Hf. Except in high-spin d⁵ and octahedral d³, the missing orbital term can change its couplings by up to a factor of three, or even their sign.", "In the search for starts this host's cell held electrons even around isovalent Zr, so a weakly held electron may be partly the host's own."], "structure_in_HSE06": {"in_words": "One F lies on a 3-fold site of O, with 1 Sc at 2.14 Å, 2 Hf at 2.18 to 2.32 Å and 6 O at 2.55 to 2.80 Å. One Sc lies on a 7-fold site of Hf, with 6 O at 2.11 to 2.36 Å and 1 F at 2.14 Å. Those two atoms are 2.14 Å apart.", "atoms_as_element_x_y_z_spin": ["F -0.49 0.81 -0.50 0.08", "Sc 0.49 -0.81 0.50 0.01", "O -1.00 -1.71 1.70 0.00", "O 1.65 -2.12 1.71 0.00", "O 0.96 0.27 2.27 0.02", "O 1.50 -2.13 -0.86 0.00", "O 2.15 0.29 -0.31 0.00", "Hf 0.09 2.02 -2.21 0.00", "Hf -2.20 2.00 0.52 0.24", "O -1.19 -1.75 -0.88 0.00", "O -1.15 3.25 -0.86 0.03", "O -3.05 0.30 -0.28 0.01", "O -1.67 0.98 -2.85 0.00", "O 0.94 0.30 -2.85 0.00", "O 1.44 2.91 -0.87 0.01", "Hf 0.04 1.98 2.88 0.23"]}, "spin_on_all_atoms_by_element": {"HSE06": {"F": 0.08, "Hf": 0.61, "O": 0.31, "Sc": 0.01}, "DD-PBE0": {"F": 0.08, "Hf": 0.61, "O": 0.31, "Sc": 0.01}, "r²SCAN": {"F": 0.07, "Hf": 0.61, "O": 0.31, "Sc": 0.01}, "PBEsol": {"F": 0.07, "Hf": 0.6, "O": 0.32, "Sc": 0.01}}, "isotopes": {"¹⁹F": {"I": "1/2", "γ/2π_MHz/T": 40.078, "natural_abundance_percent": 100.0, "tests_on_radicals": {"with s-like spin": {"all_electron_a_in_HSE06_MHz": 999, "VASP's_error_percent": {"HSE06": -1, "r²SCAN": 7, "PBEsol": 0}}, "with pure p spin": {"all_electron_a_in_HSE06_MHz": 153, "VASP's_error_percent": {"HSE06": 32, "r²SCAN": 205, "PBEsol": 59}}, "VASP's_error_in_b_in_HSE06_percent": 1}}, "⁴⁵Sc": {"I": "7/2", "γ/2π_MHz/T": 10.359, "Q_barn": -0.22, "natural_abundance_percent": 100.0, "tests_on_radicals": {"with pure d spin": {"all_electron_a_in_HSE06_MHz": -230, "VASP's_error_percent": {"HSE06": 3, "r²SCAN": -24, "PBEsol": 4}}, "with s-like spin": {"all_electron_a_in_HSE06_MHz": 1569, "VASP's_error_percent": {"HSE06": -4, "r²SCAN": 1, "PBEsol": -4}}, "VASP's_error_in_b_in_HSE06_percent": 13}}, "¹⁷⁷Hf": {"I": "7/2", "γ/2π_MHz/T": 1.728, "Q_barn": 3.37, "natural_abundance_percent": 18.6, "tests_on_radicals": {"with pure d spin": "none", "with s-like spin": {"all_electron_a_in_HSE06_MHz": 511, "VASP's_error_percent": {"HSE06": 10, "r²SCAN": 10, "PBEsol": 12}}, "VASP's_error_in_b_in_HSE06_percent": -7}}, "¹⁷O": {"I": "5/2", "γ/2π_MHz/T": -5.774, "Q_barn": -0.0256, "natural_abundance_percent": 0.038, "tests_on_radicals": {"with s-like spin": {"all_electron_a_in_HSE06_MHz": -275, "VASP's_error_percent": {"HSE06": 3, "r²SCAN": 15, "PBEsol": 6}}, "with pure p spin": {"all_electron_a_in_HSE06_MHz": -58.8, "VASP's_error_percent": {"HSE06": 5, "r²SCAN": 69, "PBEsol": 19}}, "VASP's_error_in_b_in_HSE06_percent": 2}}}, "about_the_shells": "No symmetry was imposed on the runs. The approximate point group has those of the crystal's operations that keep the nearby atoms within 0.07 Å (0.2 Å in a flexible network, if its bonds match), and the main spins and their couplings within 15%, in HSE06 or on a mesh if one was run. Spins and tensors are averaged over it, since the supercell and its k-point often have less symmetry than the defect. Where they split like nuclei by more than that, the group found is too low. A shell is the nuclei of one element that lie about as far from the defect's middle and whose principal values match within about 5% of the largest, by symmetry or by chance. Its values are their mean, and its place, neighbours and axis are those of one of them. Only the defect's own atoms, those with the most spin and the most strongly coupled are given, and none that lies nearly as close to the defect's image in the next cell. The values are for one frozen structure, whose spin can be gathered on fewer atoms than ESR finds. A real centre that hops or tunnels between like distortions shows their average, and one on another of the host's sites may differ.", "approximate_point_group": "C1", "shells": [{"nucleus": "¹⁹F", "count": 1, "role": "the defect's own", "place_Å": "-0.49 0.81 -0.50", "from_the_nearest_atom_with_the_most_spin_Å": 2.32, "neighbours": "1 Sc at 2.14 Å and 2 Hf at 2.18 to 2.32 Å", "spin_on_each_atom": {"HSE06": 0.077, "DD-PBE0": 0.076, "r²SCAN": 0.072, "PBEsol": 0.068}, "spin_in_its_sphere_in_HSE06": {"s": 0.003, "p": 0.012}, "isotropic_a_MHz": {"HSE06": 269, "DD-PBE0": 268, "r²SCAN": 271, "PBEsol": 239}, "core's_part_of_a_in_HSE06_MHz": -16.9, "axial_b_MHz": {"HSE06": 33.2, "DD-PBE0": 33.2, "r²SCAN": 36.0, "PBEsol": 29.5}, "principal_values_in_HSE06_MHz": [336, 236, 236], "axis_of_b_in_HSE06": "0.28 0.53 0.80"}, {"nucleus": "⁴⁵Sc", "count": 1, "role": "the defect's own", "place_Å": "0.49 -0.81 0.50", "from_the_nearest_atom_with_the_most_spin_Å": 3.89, "neighbours": "6 O at 2.11 to 2.36 Å and 1 F at 2.14 Å", "spin_on_each_atom": {"HSE06": 0.007, "DD-PBE0": 0.007, "r²SCAN": 0.009, "PBEsol": 0.014}, "spin_in_its_sphere_in_HSE06": {"d": 0.006}, "isotropic_a_MHz": {"HSE06": -2.4, "DD-PBE0": -2.43, "r²SCAN": -2.69, "PBEsol": -2.36}, "core's_part_of_a_in_HSE06_MHz": -1.31, "axial_b_MHz": {"HSE06": -0.62, "DD-PBE0": -0.65, "r²SCAN": -0.73, "PBEsol": -0.97}, "principal_values_in_HSE06_MHz": [-3.64, -2.12, -1.44], "axis_of_b_in_HSE06": "-0.53 -0.45 0.72", "quadrupole_coupling_eQVzz/h_MHz": {"HSE06": 13.5, "DD-PBE0": 13.6, "r²SCAN": 13.6, "PBEsol": 13.2}, "η_in_HSE06": 0.37}, {"nucleus": "¹⁷⁷Hf", "count": 1, "place_Å": "-2.58 4.34 2.97", "from_the_nearest_atom_with_the_most_spin_Å": 3.41, "neighbours": "7 O at 2.05 to 2.23 Å", "spin_on_each_atom": {"HSE06": 0.019, "DD-PBE0": 0.019, "r²SCAN": 0.022, "PBEsol": 0.026}, "spin_in_its_sphere_in_HSE06": {"s": 0.001, "d": 0.018}, "isotropic_a_MHz": {"HSE06": 32.6, "DD-PBE0": 32.9, "r²SCAN": 29.0, "PBEsol": 32.2}, "axial_b_MHz": {"HSE06": -0.9, "DD-PBE0": -0.92, "r²SCAN": -0.87, "PBEsol": -1.07}, "principal_values_in_HSE06_MHz": [33.9, 33.1, 30.8], "axis_of_b_in_HSE06": "0.58 0.37 0.72"}, {"nucleus": "¹⁷O", "count": 1, "place_Å": "-1.08 3.51 1.75", "from_the_nearest_atom_with_the_most_spin_Å": 2.25, "neighbours": "4 Hf at 2.11 to 2.25 Å", "spin_on_each_atom": {"HSE06": 0.093, "DD-PBE0": 0.092, "r²SCAN": 0.089, "PBEsol": 0.083}, "spin_in_its_sphere_in_HSE06": {"s": 0.002, "p": 0.025}, "isotropic_a_MHz": {"HSE06": -14.5, "DD-PBE0": -14.0, "r²SCAN": -19.3, "PBEsol": -8.71}, "core's_part_of_a_in_HSE06_MHz": 4.58, "axial_b_MHz": {"HSE06": -6.85, "DD-PBE0": -6.84, "r²SCAN": -6.94, "PBEsol": -5.99}, "principal_values_in_HSE06_MHz": [-28.2, -7.84, -7.44], "axis_of_b_in_HSE06": "-0.43 0.76 0.48", "quadrupole_coupling_eQVzz/h_MHz": {"HSE06": 1.13, "DD-PBE0": 1.12, "r²SCAN": 1.11, "PBEsol": 1.04}, "η_in_HSE06": 0.84}, {"nucleus": "¹⁷⁷Hf", "count": 1, "place_Å": "0.04 1.98 2.88", "from_the_nearest_atom_with_the_most_spin_Å": 3.25, "neighbours": "7 O at 2.04 to 2.26 Å", "spin_on_each_atom": {"HSE06": 0.23, "DD-PBE0": 0.227, "r²SCAN": 0.225, "PBEsol": 0.203}, "spin_in_its_sphere_in_HSE06": {"s": 0.002, "p": 0.004, "d": 0.18}, "isotropic_a_MHz": {"HSE06": -0.52, "DD-PBE0": 0.69, "r²SCAN": -4.8}, "axial_b_MHz": {"HSE06": 8.3, "DD-PBE0": 8.45, "r²SCAN": 7.24, "PBEsol": 8.09}, "principal_values_in_HSE06_MHz": [16.1, -10.9, -6.75], "axis_of_b_in_HSE06": "0.06 0.20 0.98"}, {"nucleus": "¹⁷⁷Hf", "count": 1, "place_Å": "2.68 4.32 2.95", "from_the_nearest_atom_with_the_most_spin_Å": 5.93, "neighbours": "7 O at 2.04 to 2.26 Å", "spin_on_each_atom": {"HSE06": 0.004, "DD-PBE0": 0.004, "r²SCAN": 0.004, "PBEsol": 0.005}, "spin_in_its_sphere_in_HSE06": {"d": 0.003}, "isotropic_a_MHz": {"HSE06": 15.0, "DD-PBE0": 15.3, "r²SCAN": 14.2, "PBEsol": 15.9}, "axial_b_MHz": {"HSE06": 0.4, "DD-PBE0": 0.41, "r²SCAN": 0.36, "PBEsol": 0.42}, "principal_values_in_HSE06_MHz": [15.8, 14.8, 14.4], "axis_of_b_in_HSE06": "0.48 0.81 0.35"}, {"nucleus": "¹⁷⁷Hf", "count": 1, "role": "the one with the most spin in HSE06", "place_Å": "-2.20 2.00 0.52", "neighbours": "6 O at 2.06 to 2.34 Å and 1 F at 2.32 Å", "spin_on_each_atom": {"HSE06": 0.239, "DD-PBE0": 0.235, "r²SCAN": 0.229, "PBEsol": 0.204}, "spin_in_its_sphere_in_HSE06": {"s": 0.002, "p": 0.003, "d": 0.207}, "isotropic_a_MHz": {"HSE06": 3.18, "DD-PBE0": 5.22, "r²SCAN": -2.3}, "axial_b_MHz": {"HSE06": 6.02, "DD-PBE0": 6.19, "r²SCAN": 4.69, "PBEsol": 6.02}, "principal_values_in_HSE06_MHz": [15.2, -4.02, -1.66], "axis_of_b_in_HSE06": "0.97 -0.15 0.17"}, {"nucleus": "¹⁷⁷Hf", "count": 1, "place_Å": "0.39 4.26 0.43", "from_the_nearest_atom_with_the_most_spin_Å": 3.44, "neighbours": "7 O at 2.06 to 2.25 Å", "spin_on_each_atom": {"HSE06": 0.061, "DD-PBE0": 0.063, "r²SCAN": 0.06, "PBEsol": 0.071}, "spin_in_its_sphere_in_HSE06": {"p": 0.001, "d": 0.05}, "isotropic_a_MHz": {"HSE06": -9.39, "DD-PBE0": -9.06, "r²SCAN": -14.0, "PBEsol": -6.52}, "axial_b_MHz": {"HSE06": 1.83, "DD-PBE0": 1.93, "r²SCAN": 1.58, "PBEsol": 2.32}, "principal_values_in_HSE06_MHz": [-11.7, -10.8, -5.73], "axis_of_b_in_HSE06": "0.02 0.99 -0.14"}], "agreement_between_methods": {"about": "Each is against HSE06. The overlap is 1 − Σ|s − s′|/Σ(|s| + |s′|) over all atoms, and is 1 where their spins are the same. The counts and the mean are over the shells above that have a principal value of 5 MHz or more in HSE06, and the mean is of the changes' sizes, in the principal value whose axis lies nearest to that of HSE06's largest. DD-PBE0 has nearly HSE06's share of exact exchange in this host, so their agreement is little test.", "DD-PBE0": {"overlap_of_the_atoms'_spins": 0.99, "shells_with_the_same_sign_of_a": "6 of 7", "same_strongest_shell": true, "mean_change_in_the_largest_principal_value_percent": 5}, "r²SCAN": {"overlap_of_the_atoms'_spins": 0.97, "shells_with_the_same_sign_of_a": "6 of 7", "same_strongest_shell": true, "mean_change_in_the_largest_principal_value_percent": 24}, "PBEsol": {"overlap_of_the_atoms'_spins": 0.91, "shells_with_the_same_sign_of_a": "6 of 7", "same_strongest_shell": true, "mean_change_in_the_largest_principal_value_percent": 22}}, "host_crystal": {"space_group": "Pca2_1", "primitive_cell_Å": ["0.0000 5.0301 0.0000", "0.0000 0.0000 5.0588", "5.2461 0.0000 0.0000"], "supercell_matrix": [[-2, 1, -1], [1, -2, -1], [-1, -2, 1]], "nearest_image_Å": 12.4}, "run_times": ["a rough start in PBEsol or PBEsol+U, an HSE06 relaxation, and the couplings in HSE06 and then in the three other methods, in VASP (144 atoms): 5,941 s on 16 vCPUs (AMD EPYC)."]}